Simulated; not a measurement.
{"material": "amorphous Zr₈₃Si₁₇ oxide", "nominal_atomic_percent": {"O": 66.67, "Si": 5.67, "Zr": 27.67}, "how_its_cells_were_made": "The learned potential PET-MAD-S 1.6 cooled 6 melts of about 101 atoms (starting temperature 3400 to 4200 K) at 76 to 91 K/ps, with its pressure corrected to DFT's, to 45% of their starting temperature, and then to 300 K in a few ps. VASP, in r²SCAN+rVV10 without spin, then relaxed each glass's atoms and volume at 0 K. Springs kept the hot anions from pairing. So fast a quench leaves more disorder than a real glass has, and the composition may really crystallise or unmix.", "cell": "Number 1 of 6. One cell's values scatter about the glass's.", "atoms_in_the_cell": {"O": 68, "Si": 6, "Zr": 28}, "structure": {"method": "A learned potential's quench, last relaxed in r²SCAN+rVV10 by our DFT code.", "cubic_cell_side_angstrom": 10.878, "positions_angstrom": {"O": [[8.19, 4.71, 7.77], [9.35, 2.33, 0.26], [2.91, 4.79, 6.18], [10.77, 4.93, 5.2], [6.66, 9.01, 4.52], [4.1, 0.37, 1.29], [2.65, 1.12, 9.66], [6.0, 2.16, 1.04], [0.77, 8.19, 3.66], [10.79, 4.71, 7.78], [5.01, 4.67, 10.28], [8.24, 6.83, 5.08], [10.26, 7.15, 7.48], [1.15, 2.28, 0.31], [4.4, 4.18, 1.99], [9.03, 9.17, 4.05], [4.05, 2.68, 4.41], [2.45, 3.95, 9.64], [5.18, 5.04, 7.45], [7.33, 4.45, 2.59], [4.6, 7.03, 8.85], [0.61, 2.4, 8.48], [5.1, 9.24, 10.14], [6.92, 6.23, 0.31], [9.44, 6.68, 9.91], [7.39, 0.83, 9.95], [1.26, 10.81, 7.27], [3.49, 8.51, 3.75], [7.42, 9.72, 8.16], [9.78, 10.12, 10.0], [8.55, 3.9, 4.91], [1.52, 3.08, 4.67], [4.91, 7.84, 6.31], [1.76, 10.62, 2.9], [10.63, 4.4, 10.27], [2.13, 7.77, 5.86], [3.08, 9.28, 8.29], [2.56, 6.11, 3.81], [4.24, 7.13, 0.64], [3.19, 10.84, 5.52], [0.04, 10.8, 1.06], [7.54, 7.61, 2.51], [6.86, 2.17, 3.73], [1.75, 4.41, 1.73], [0.12, 0.24, 4.76], [5.96, 4.43, 4.87], [5.09, 0.88, 8.84], [2.7, 2.0, 2.57], [1.89, 9.52, 0.17], [10.36, 8.43, 1.15], [10.29, 2.91, 3.18], [9.83, 5.4, 1.75], [2.06, 6.9, 8.24], [8.92, 0.33, 2.58], [5.41, 0.14, 3.79], [7.82, 8.5, 10.64], [9.98, 9.54, 7.28], [5.28, 10.35, 6.86], [8.94, 1.65, 8.07], [0.46, 8.4, 9.46], [7.23, 7.23, 8.19], [6.13, 2.27, 6.81], [10.45, 2.55, 5.98], [2.98, 2.31, 7.0], [8.2, 0.44, 5.88], [6.7, 10.23, 1.27], [1.88, 6.48, 10.71], [7.53, 3.94, 10.02]], "Si": [[2.19, 7.64, 4.19], [0.19, 9.41, 10.86], [7.88, 8.02, 4.07], [1.74, 2.48, 9.67], [10.14, 3.5, 4.65], [7.16, 3.76, 4.03]], "Zr": [[3.64, 6.47, 7.05], [6.38, 4.16, 0.87], [2.11, 0.61, 1.05], [3.28, 5.09, 0.38], [10.71, 9.86, 3.05], [5.57, 0.41, 10.74], [1.32, 3.59, 6.73], [3.08, 8.04, 10.06], [7.01, 0.83, 7.81], [8.93, 8.47, 8.8], [8.76, 0.43, 0.52], [7.55, 0.11, 4.04], [1.05, 8.76, 7.41], [10.19, 0.59, 6.74], [9.31, 3.4, 9.08], [6.16, 8.21, 0.81], [4.86, 1.76, 2.73], [2.79, 4.18, 3.44], [4.67, 9.49, 4.99], [5.68, 8.67, 8.08], [6.51, 5.46, 8.93], [0.39, 6.09, 9.27], [3.4, 0.39, 7.69], [4.77, 3.46, 6.2], [2.0, 1.08, 4.39], [9.29, 5.73, 6.4], [10.67, 3.66, 1.33], [8.91, 6.91, 0.99]]}}, "density": {"method": "The volume that VASP's r²SCAN+rVV10 gave after the learned potential's quench.", "known_error": "It was 4% from the measured density (root mean square) in 45 oxide glasses and dense films.", "g_per_cm3": 4.92}, "thermal_conductivity": {"method": "Calculated by the harmonic theory of Allen and Feldman, in r²SCAN+rVV10 without spin, by our plane-wave PAW DFT code. That relaxed the cell's atoms again at its volume, to 0.003 eV/Å, and found its force constants by perturbation theory, at 500 eV and Γ. They were interpolated to 4×4×4 wavevectors, with the long-ranged forces of the Born charges. A mode's diffusivity sums its couplings to the others by the heat flux, and we gave that sum's delta function a Gaussian's standard deviation of 1.2 meV, which is four spacings of the lower half of the modes. The modes have Bose–Einstein statistics, and the structure is frozen at every temperature. Anharmonicity, the long free paths of sound waves, any electrons' heat and a film's interfaces are left out.", "known_error": "It usually reads low, and it failed its check on films. For about 55 bulk oxide glasses at room temperature, it gave a median 0.8 of the measured value, and 0.65 to 1.1 for eight in ten. About a quarter of those were measured as diffusivities, which we multiplied by our own heat capacities. For 19 oxide and nitride films the median was 0.8 too, but that range was 0.5 to 1.6, and it predicted the changes between one laboratory's films no better than assuming none. In–Zn and In–Ga–Zn oxides read 0.45 to 0.75, and no oxide of Hf or Zr could be checked. Other temperatures are nearly unchecked, and the cold values can be much lower still, as Si₃N₄'s was at 100 K.", "at_300_k_w_per_m_k": 0.96, "along_x_y_and_z_at_300_k_w_per_m_k": [1.02, 0.987, 0.87], "by_temperature_w_per_m_k": {"100 K": 0.454, "150 K": 0.65, "200 K": 0.79, "250 K": 0.889, "300 K": 0.96, "400 K": 1.05, "500 K": 1.1, "600 K": 1.13}}, "dielectric_response": {"method": "Perturbation theory in r²SCAN+rVV10 by our DFT code, on a shifted 2×2×2 mesh, with the ions' part from the harmonic modes at Γ. One soft mode can dominate that part in a cell.", "known_error": "These weren't themselves checked against measurements. In 356 oxide cells both constants were a median 2% above those of a method in VASP, whose static constant erred by about 25% against measured oxides. That one was 1.6 to 1.8 times too high for five of nine films with much La or Zr, and only 0.4 to 0.6 of the four highest measured constants, those of Nb₂O₅, SrTa₂O₆, LaLuO₃ and a bismuth borate.", "electronic_dielectric_constant": 4.22, "static_dielectric_constant": 19.0, "mean_born_charges_e": {"O": -2.42, "Si": 3.72, "Zr": 5.08}}, "run_times": ["r²SCAN+rVV10 relaxation, perturbation theory with a field and Allen–Feldman sums in our DFT code (102 atoms): 536 s on 16 vCPUs (AMD EPYC)."]}